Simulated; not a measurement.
{"material": "CdS₀.₀₆₂₅Se₀.₉₃₇₅/GaP₀.₀₆₂₅Sb₀.₉₃₇₅ on InAs(110)", "family": "junctions between semiconductors of different families", "design": {"substrate": "InAs", "face": "110", "first": "CdS0.0625Se0.9375", "second": "GaP0.0625Sb0.9375"}, "junction": "CdS₀.₀₆₂₅Se₀.₉₃₇₅/GaP₀.₀₆₂₅Sb₀.₉₃₇₅ on InAs(110)", "substrate": "InAs", "face": "110", "method": "VASP. Each layer is strained to the substrate's lattice and relaxed in r²SCAN+rVV10. Its band edges are HSE06's, plus the shift that spin–orbit coupling gives the valence edge in r²SCAN. A superlattice of the two, relaxed in r²SCAN, lines them up. An alloy's conduction edge is the centre of its lowest unfolded valley. Its valence edge comes from the centre of its cell's three top levels, split again by the standard three-band formula, with its parents' calculated splitting under this strain and the cell's own strength of spin–orbit coupling.", "check_against_measurements": {"summary": "Against 14 measured junctions between families, the barrier for holes missed by 0.38 eV on average and by up to 0.75. Ten have germanium or its tin alloy as one side, six of them from one laboratory, and all ten steps came out too large in size. Only two join a III–V to a II–VI, and both came out about 0.2 eV too small. The other two, with silicon and copper chloride, came out 0.6 eV too small, and silicon-rich layers were left out of these rules after that was seen. Ten were measured on (001), where the offset depends on the interface's make-up, and all were calculated on (110). Barriers for electrons missed by 0.34 on average, their changes were no better than predicting none, and the gaps weren't scored.", "properties": {"barrier for holes": {"bar": "missed, with values 0.38 eV off on average against a bar of 0.34, though its error in a change is 0.17 where predicting no change has 0.49", "least_change_taken_as_resolved": "0.65 eV"}}, "failed": {"barrier for electrons": "an error in a change of 0.34 eV, against a bar of 0.17 and 0.33 for predicting no change"}}, "limits": "The atoms are at rest and the interfaces abrupt. Each layer is taken as coherent and uniform, whether or not it could be grown so. This method's gaps are mostly too small, by up to about 0.3 eV in cubic III–V compounds, 0.5 in cubic II–VI ones and 0.9 in ZnO, so it can close a narrow gap that is really open. Real interfaces between families mix and dope each other, which is left out. Against the centre of the top levels in cells of 256 atoms, in r²SCAN without spin–orbit coupling, an alloy's valence edge was mostly within 0.04 eV, but up to 0.12 too low in alloys of very unlike anions, whose highest, partly localised level lay up to 0.18 above it. The small cell also mixes the valleys, so the conduction edge can lie 0.3 eV above the cell's lowest level, and is then uncertain by about 0.1.", "definition": "A barrier is the step in energy that a carrier meets in passing from the first layer into the second, as the mean of the superlattice's two interfaces. For electrons it is the second layer's conduction edge less the first's, and for holes the first layer's valence edge less the second's.", "barriers_eV": {"HSE06": {"electrons": 0.608, "holes": -1.369}, "HSE06 with spin–orbit coupling": {"electrons": 0.608, "holes": -1.46}}, "alignment_as_calculated": "of type III (a broken gap), with electrons in the first layer and holes in the second, whose edges overlap by 0.05 eV (within the method's error of touching), though its smaller barrier is near enough to zero for the method's error to change the type", "first_layer": {"material": "CdS0.0625Se0.9375", "cell": "one special quasirandom structure of 32 atoms", "unstrained_a_by_Vegards_law_A": 6.1, "mean_strain_in_plane_percent": -0.23, "strain_along_growth_axis_percent": 0.22, "mean_tensile_stress_in_plane_GPa": -0.2, "mean_bond_lengths_A": {"Cd–S": 2.557, "Cd–Se": 2.645}, "band_gap_eV": {"HSE06": 1.524, "HSE06 with spin–orbit coupling": 1.415}, "HSE06_valleys_above_conduction_edge_eV": {"Γ": [0.0], "L": [1.87, 1.87, 1.84, 1.84], "X": [2.46, 2.46, 2.44], "Δ": [2.56, 2.56, 2.55]}, "splitting_of_top_two_valence_bands_from_its_parents_under_this_strain_eV": 0.013, "small_cells_own_highest_level_above_the_valence_edge_eV": -0.001, "structure_before_relaxing": {"cell_A": [[8.607, 0.0, 0.0], [0.0, 12.172, 0.0], [0.0, 0.0, 8.639]], "symbols": ["Cd", "S", "Cd", "Se", "Cd", "Se", "Cd", "Se", "Cd", "Se", "Cd", "Se", "Cd", "Se", "Cd", "Se", "Cd", "Se", "Cd", "Se", "Cd", "Se", "Cd", "Se", "Cd", "Se", "Cd", "Se", "Cd", "Se", "Cd", "Se"], "positions_A": [[0.0, 0.0, 1.08], [0.0, 1.522, 3.239], [2.152, 3.043, 3.239], [2.152, 4.564, 1.08], [0.0, 0.0, 5.399], [0.0, 1.522, 7.559], [2.152, 3.043, 7.559], [2.152, 4.564, 5.399], [0.0, 6.086, 1.08], [0.0, 7.608, 3.239], [2.152, 9.129, 3.239], [2.152, 10.65, 1.08], [0.0, 6.086, 5.399], [0.0, 7.608, 7.559], [2.152, 9.129, 7.559], [2.152, 10.65, 5.399], [4.303, 0.0, 1.08], [4.303, 1.522, 3.239], [6.455, 3.043, 3.239], [6.455, 4.564, 1.08], [4.303, 0.0, 5.399], [4.303, 1.522, 7.559], [6.455, 3.043, 7.559], [6.455, 4.564, 5.399], [4.303, 6.086, 1.08], [4.303, 7.608, 3.239], [6.455, 9.129, 3.239], [6.455, 10.65, 1.08], [4.303, 6.086, 5.399], [4.303, 7.608, 7.559], [6.455, 9.129, 7.559], [6.455, 10.65, 5.399]]}, "structure_after_relaxing": {"cell_A": [[8.607, 0.0, 0.0], [0.0, 12.172, 0.0], [0.0, 0.0, 8.645]], "symbols": ["Cd", "S", "Cd", "Se", "Cd", "Se", "Cd", "Se", "Cd", "Se", "Cd", "Se", "Cd", "Se", "Cd", "Se", "Cd", "Se", "Cd", "Se", "Cd", "Se", "Cd", "Se", "Cd", "Se", "Cd", "Se", "Cd", "Se", "Cd", "Se"], "positions_A": [[-0.0, 0.059, 1.142], [-0.0, 1.519, 3.242], [2.091, 2.989, 3.242], [2.144, 4.542, 1.096], [0.0, 0.059, 5.342], [-0.0, 1.509, 7.565], [2.148, 3.045, 7.565], [2.144, 4.542, 5.388], [0.0, 6.085, 1.08], [0.0, 7.605, 3.242], [2.152, 9.135, 3.242], [2.136, 10.668, 1.089], [0.0, 6.085, 5.404], [-0.0, 7.607, 7.565], [2.147, 9.149, 7.565], [2.136, 10.668, 5.396], [4.303, 0.003, 1.085], [4.303, 1.528, 3.242], [6.516, 2.989, 3.242], [6.463, 4.542, 1.096], [4.303, 0.003, 5.399], [4.303, 1.519, 7.565], [6.459, 3.045, 7.565], [6.463, 4.542, 5.388], [4.303, 6.072, 1.085], [4.303, 7.603, 3.242], [6.454, 9.135, 3.242], [6.47, 10.668, 1.089], [4.303, 6.072, 5.399], [4.303, 7.605, 7.565], [6.46, 9.149, 7.565], [6.47, 10.668, 5.396]]}}, "second_layer": {"material": "GaP0.0625Sb0.9375", "cell": "one special quasirandom structure of 32 atoms", "unstrained_a_by_Vegards_law_A": 6.067, "mean_strain_in_plane_percent": 0.31, "strain_along_growth_axis_percent": -0.15, "mean_tensile_stress_in_plane_GPa": 0.4, "mean_bond_lengths_A": {"Ga–P": 2.44, "Ga–Sb": 2.645}, "band_gap_eV": {"HSE06": 0.763, "HSE06 with spin–orbit coupling": 0.563}, "HSE06_valleys_above_conduction_edge_eV": {"Γ": [0.0], "L": [0.21, 0.21, 0.25, 0.25], "Δ": [0.59, 0.59, 0.59], "X": [0.65, 0.65, 0.63]}, "splitting_of_top_two_valence_bands_from_its_parents_under_this_strain_eV": 0.023, "small_cells_own_highest_level_above_the_valence_edge_eV": 0.005, "structure_before_relaxing": {"cell_A": [[8.607, 0.0, 0.0], [0.0, 12.172, 0.0], [0.0, 0.0, 8.564]], "symbols": ["Ga", "P", "Ga", "Sb", "Ga", "Sb", "Ga", "Sb", "Ga", "Sb", "Ga", "Sb", "Ga", "Sb", "Ga", "Sb", "Ga", "Sb", "Ga", "Sb", "Ga", "Sb", "Ga", "Sb", "Ga", "Sb", "Ga", "Sb", "Ga", "Sb", "Ga", "Sb"], "positions_A": [[0.0, 0.0, 1.07], [0.0, 1.522, 3.211], [2.152, 3.043, 3.211], [2.152, 4.564, 1.07], [0.0, 0.0, 5.352], [0.0, 1.522, 7.493], [2.152, 3.043, 7.493], [2.152, 4.564, 5.352], [0.0, 6.086, 1.07], [0.0, 7.608, 3.211], [2.152, 9.129, 3.211], [2.152, 10.65, 1.07], [0.0, 6.086, 5.352], [0.0, 7.608, 7.493], [2.152, 9.129, 7.493], [2.152, 10.65, 5.352], [4.303, 0.0, 1.07], [4.303, 1.522, 3.211], [6.455, 3.043, 3.211], [6.455, 4.564, 1.07], [4.303, 0.0, 5.352], [4.303, 1.522, 7.493], [6.455, 3.043, 7.493], [6.455, 4.564, 5.352], [4.303, 6.086, 1.07], [4.303, 7.608, 3.211], [6.455, 9.129, 3.211], [6.455, 10.65, 1.07], [4.303, 6.086, 5.352], [4.303, 7.608, 7.493], [6.455, 9.129, 7.493], [6.455, 10.65, 5.352]]}, "structure_after_relaxing": {"cell_A": [[8.607, 0.0, 0.0], [0.0, 12.172, 0.0], [0.0, 0.0, 8.567]], "symbols": ["Ga", "P", "Ga", "Sb", "Ga", "Sb", "Ga", "Sb", "Ga", "Sb", "Ga", "Sb", "Ga", "Sb", "Ga", "Sb", "Ga", "Sb", "Ga", "Sb", "Ga", "Sb", "Ga", "Sb", "Ga", "Sb", "Ga", "Sb", "Ga", "Sb", "Ga", "Sb"], "positions_A": [[-0.0, 0.116, 1.218], [0.0, 1.521, 3.21], [2.002, 2.92, 3.211], [2.124, 4.526, 1.096], [0.0, 0.118, 5.203], [-0.0, 1.516, 7.494], [2.142, 3.041, 7.495], [2.124, 4.526, 5.327], [0.0, 6.084, 1.079], [0.0, 7.613, 3.219], [2.154, 9.13, 3.211], [2.127, 10.693, 1.094], [0.0, 6.083, 5.361], [0.0, 7.612, 7.502], [2.128, 9.166, 7.493], [2.127, 10.694, 5.327], [4.303, 0.0, 1.083], [4.303, 1.53, 3.218], [6.605, 2.92, 3.211], [6.483, 4.526, 1.096], [4.303, 0.001, 5.355], [4.303, 1.527, 7.502], [6.465, 3.041, 7.495], [6.483, 4.526, 5.327], [4.303, 6.042, 1.092], [4.303, 7.606, 3.21], [6.453, 9.13, 3.211], [6.48, 10.693, 1.094], [4.303, 6.042, 5.328], [4.303, 7.608, 7.494], [6.479, 9.166, 7.493], [6.48, 10.694, 5.327]]}}, "superlattice_before_relaxing": {"cell_A": [[8.607, 0.0, 0.0], [0.0, 12.172, 0.0], [0.0, 0.0, 34.425]], "symbols": ["Cd", "S", "Cd", "Se", "Cd", "Se", "Cd", "Se", "Cd", "Se", "Cd", "Se", "Cd", "Se", "Cd", "Se", "Cd", "Se", "Cd", "Se", "Cd", "Se", "Cd", "Se", "Cd", "Se", "Cd", "Se", "Cd", "Se", "Cd", "Se", "Cd", "S", "Cd", "Se", "Cd", "Se", "Cd", "Se", "Cd", "Se", "Cd", "Se", "Cd", "Se", "Cd", "Se", "Cd", "Se", "Cd", "Se", "Cd", "Se", "Cd", "Se", "Cd", "Se", "Cd", "Se", "Cd", "Se", "Cd", "Se", "Ga", "P", "Ga", "Sb", "Ga", "Sb", "Ga", "Sb", "Ga", "Sb", "Ga", "Sb", "Ga", "Sb", "Ga", "Sb", "Ga", "Sb", "Ga", "Sb", "Ga", "Sb", "Ga", "Sb", "Ga", "Sb", "Ga", "Sb", "Ga", "Sb", "Ga", "Sb", "Ga", "P", "Ga", "Sb", "Ga", "Sb", "Ga", "Sb", "Ga", "Sb", "Ga", "Sb", "Ga", "Sb", "Ga", "Sb", "Ga", "Sb", "Ga", "Sb", "Ga", "Sb", "Ga", "Sb", "Ga", "Sb", "Ga", "Sb", "Ga", "Sb", "Ga", "Sb"], "positions_A": [[8.607, 0.059, 1.142], [8.607, 1.519, 3.242], [2.091, 2.989, 3.242], [2.144, 4.542, 1.096], [8.607, 0.059, 5.342], [8.607, 1.509, 7.565], [2.148, 3.045, 7.565], [2.144, 4.542, 5.388], [8.607, 6.085, 1.08], [8.607, 7.605, 3.242], [2.152, 9.135, 3.242], [2.136, 10.668, 1.089], [8.607, 6.085, 5.404], [8.607, 7.607, 7.565], [2.147, 9.149, 7.565], [2.136, 10.668, 5.396], [4.303, 0.003, 1.085], [4.303, 1.528, 3.242], [6.516, 2.989, 3.242], [6.463, 4.542, 1.096], [4.303, 0.003, 5.399], [4.303, 1.519, 7.565], [6.459, 3.045, 7.565], [6.463, 4.542, 5.388], [4.303, 6.072, 1.085], [4.303, 7.603, 3.242], [6.454, 9.135, 3.242], [6.47, 10.668, 1.089], [4.303, 6.072, 5.399], [4.303, 7.605, 7.565], [6.46, 9.149, 7.565], [6.47, 10.668, 5.396], [8.607, 0.059, 9.787], [8.607, 1.519, 11.887], [2.091, 2.989, 11.887], [2.144, 4.542, 9.741], [8.607, 0.059, 13.987], [8.607, 1.509, 16.21], [2.148, 3.045, 16.21], [2.144, 4.542, 14.034], [8.607, 6.085, 9.725], [8.607, 7.605, 11.887], [2.152, 9.135, 11.888], [2.136, 10.668, 9.734], [8.607, 6.085, 14.05], [8.607, 7.607, 16.21], [2.147, 9.149, 16.21], [2.136, 10.668, 14.041], [4.303, 0.003, 9.73], [4.303, 1.528, 11.887], [6.516, 2.989, 11.887], [6.463, 4.542, 9.741], [4.303, 0.003, 14.045], [4.303, 1.519, 16.21], [6.459, 3.045, 16.21], [6.463, 4.542, 14.034], [4.303, 6.072, 9.731], [4.303, 7.603, 11.887], [6.454, 9.135, 11.888], [6.47, 10.668, 9.734], [4.303, 6.072, 14.044], [4.303, 7.605, 16.21], [6.46, 9.149, 16.21], [6.47, 10.668, 14.041], [8.607, 0.116, 18.509], [0.0, 1.521, 20.501], [2.002, 2.92, 20.502], [2.124, 4.526, 18.387], [0.0, 0.118, 22.493], [8.607, 1.516, 24.785], [2.142, 3.041, 24.786], [2.124, 4.526, 22.618], [0.0, 6.084, 18.37], [0.0, 7.613, 20.51], [2.154, 9.13, 20.502], [2.127, 10.693, 18.385], [0.0, 6.083, 22.652], [0.0, 7.612, 24.793], [2.128, 9.166, 24.784], [2.127, 10.694, 22.618], [4.303, 0.0, 18.374], [4.303, 1.53, 20.509], [6.605, 2.92, 20.502], [6.483, 4.526, 18.387], [4.303, 0.001, 22.645], [4.303, 1.527, 24.793], [6.465, 3.041, 24.786], [6.483, 4.526, 22.618], [4.303, 6.042, 18.383], [4.303, 7.606, 20.501], [6.453, 9.13, 20.502], [6.48, 10.693, 18.385], [4.303, 6.042, 22.619], [4.303, 7.608, 24.785], [6.479, 9.166, 24.784], [6.48, 10.694, 22.618], [8.607, 0.116, 27.076], [0.0, 1.521, 29.068], [2.002, 2.92, 29.069], [2.124, 4.526, 26.954], [0.0, 0.118, 31.061], [8.607, 1.516, 33.352], [2.142, 3.041, 33.353], [2.124, 4.526, 31.185], [0.0, 6.084, 26.937], [0.0, 7.613, 29.077], [2.154, 9.13, 29.069], [2.127, 10.693, 26.953], [0.0, 6.083, 31.219], [0.0, 7.612, 33.36], [2.128, 9.166, 33.351], [2.127, 10.694, 31.185], [4.303, 0.0, 26.941], [4.303, 1.53, 29.076], [6.605, 2.92, 29.069], [6.483, 4.526, 26.954], [4.303, 0.001, 31.213], [4.303, 1.527, 33.36], [6.465, 3.041, 33.353], [6.483, 4.526, 31.185], [4.303, 6.042, 26.95], [4.303, 7.606, 29.068], [6.453, 9.13, 29.069], [6.48, 10.693, 26.953], [4.303, 6.042, 31.186], [4.303, 7.608, 33.352], [6.479, 9.166, 33.351], [6.48, 10.694, 31.185]]}, "superlattice_after_relaxing": {"cell_A": [[8.607, 0.0, 0.0], [0.0, 12.172, 0.0], [0.0, 0.0, 34.425]], "symbols": ["Cd", "S", "Cd", "Se", "Cd", "Se", "Cd", "Se", "Cd", "Se", "Cd", "Se", "Cd", "Se", "Cd", "Se", "Cd", "Se", "Cd", "Se", "Cd", "Se", "Cd", "Se", "Cd", "Se", "Cd", "Se", "Cd", "Se", "Cd", "Se", "Cd", "S", "Cd", "Se", "Cd", "Se", "Cd", "Se", "Cd", "Se", "Cd", "Se", "Cd", "Se", "Cd", "Se", "Cd", "Se", "Cd", "Se", "Cd", "Se", "Cd", "Se", "Cd", "Se", "Cd", "Se", "Cd", "Se", "Cd", "Se", "Ga", "P", "Ga", "Sb", "Ga", "Sb", "Ga", "Sb", "Ga", "Sb", "Ga", "Sb", "Ga", "Sb", "Ga", "Sb", "Ga", "Sb", "Ga", "Sb", "Ga", "Sb", "Ga", "Sb", "Ga", "Sb", "Ga", "Sb", "Ga", "Sb", "Ga", "Sb", "Ga", "P", "Ga", "Sb", "Ga", "Sb", "Ga", "Sb", "Ga", "Sb", "Ga", "Sb", "Ga", "Sb", "Ga", "Sb", "Ga", "Sb", "Ga", "Sb", "Ga", "Sb", "Ga", "Sb", "Ga", "Sb", "Ga", "Sb", "Ga", "Sb", "Ga", "Sb"], "positions_A": [[8.607, -0.048, 1.043], [8.607, 1.305, 3.239], [2.092, 2.771, 3.207], [2.151, 4.392, 1.07], [8.607, -0.136, 5.356], [8.607, 1.303, 7.584], [2.145, 2.847, 7.542], [2.143, 4.332, 5.358], [8.607, 5.985, 1.046], [8.607, 7.396, 3.29], [2.153, 8.917, 3.213], [2.141, 10.497, 1.054], [8.607, 5.876, 5.449], [8.607, 7.41, 7.592], [2.148, 8.954, 7.539], [2.135, 10.465, 5.364], [4.304, -0.099, 1.036], [4.303, 1.316, 3.28], [6.515, 2.771, 3.207], [6.456, 4.392, 1.07], [4.304, -0.202, 5.439], [4.303, 1.321, 7.592], [6.461, 2.847, 7.542], [6.464, 4.332, 5.358], [4.303, 6.006, 1.014], [4.304, 7.391, 3.28], [6.454, 8.917, 3.213], [6.466, 10.496, 1.054], [4.303, 5.862, 5.436], [4.303, 7.405, 7.59], [6.459, 8.954, 7.539], [6.472, 10.465, 5.364], [8.607, -0.133, 9.824], [8.607, 1.308, 11.943], [2.09, 2.783, 11.858], [2.144, 4.342, 9.722], [8.607, -0.144, 14.071], [8.607, 1.359, 16.318], [2.147, 2.945, 16.243], [2.15, 4.343, 13.995], [8.607, 5.889, 9.755], [8.607, 7.405, 11.918], [2.151, 8.938, 11.859], [2.135, 10.471, 9.713], [8.607, 5.869, 14.077], [8.607, 7.455, 16.228], [2.14, 9.069, 16.283], [2.133, 10.462, 14.018], [4.303, -0.194, 9.761], [4.303, 1.323, 11.922], [6.517, 2.783, 11.858], [6.463, 4.342, 9.722], [4.303, -0.215, 14.079], [4.303, 1.359, 16.236], [6.46, 2.945, 16.243], [6.457, 4.343, 13.995], [4.303, 5.878, 9.767], [4.303, 7.406, 11.929], [6.456, 8.938, 11.859], [6.472, 10.471, 9.713], [4.303, 5.879, 14.1], [4.304, 7.444, 16.286], [6.467, 9.069, 16.283], [6.473, 10.462, 14.018], [8.607, 0.243, 18.575], [0.0, 1.727, 20.502], [1.999, 3.131, 20.529], [2.119, 4.668, 18.387], [0.0, 0.306, 22.487], [8.607, 1.712, 24.771], [2.142, 3.235, 24.806], [2.126, 4.725, 22.642], [0.0, 6.207, 18.361], [-0.0, 7.817, 20.457], [2.155, 9.337, 20.527], [2.123, 10.857, 18.398], [0.0, 6.279, 22.605], [0.0, 7.806, 24.758], [2.127, 9.36, 24.806], [2.128, 10.887, 22.643], [4.303, 0.132, 18.392], [4.303, 1.744, 20.47], [6.608, 3.131, 20.53], [6.488, 4.668, 18.387], [4.303, 0.194, 22.603], [4.303, 1.72, 24.761], [6.465, 3.235, 24.806], [6.481, 4.725, 22.642], [4.304, 6.143, 18.418], [4.303, 7.809, 20.466], [6.451, 9.337, 20.527], [6.484, 10.857, 18.398], [4.303, 6.242, 22.591], [4.304, 7.807, 24.759], [6.48, 9.36, 24.806], [6.479, 10.887, 22.643], [8.607, 0.311, 27.055], [-0.0, 1.729, 29.028], [2.005, 3.123, 29.092], [2.126, 4.727, 26.969], [-0.0, 0.335, 31.0], [8.607, 1.664, 33.288], [2.146, 3.165, 33.348], [2.123, 4.728, 31.221], [0.0, 6.28, 26.903], [0.0, 7.808, 29.047], [2.155, 9.325, 29.099], [2.127, 10.886, 26.974], [-0.0, 6.292, 31.191], [0.0, 7.757, 33.358], [2.132, 9.279, 33.317], [2.122, 10.906, 31.212], [4.303, 0.193, 26.91], [4.303, 1.728, 29.041], [6.602, 3.123, 29.092], [6.481, 4.727, 26.969], [4.304, 0.211, 31.177], [4.303, 1.674, 33.353], [6.461, 3.165, 33.348], [6.484, 4.728, 31.221], [4.303, 6.244, 26.918], [4.303, 7.8, 29.038], [6.452, 9.325, 29.099], [6.48, 10.886, 26.974], [4.304, 6.237, 31.146], [4.303, 7.77, 33.301], [6.475, 9.279, 33.317], [6.485, 10.906, 31.212]]}, "run_times": ["r²SCAN+rVV10 relaxation of a strained layer in VASP, 2 runs (32 atoms): 1,886 to 2,270 s each on 16 vCPUs (AMD EPYC, Intel Xeon).", "r²SCAN and HSE06 levels of a strained layer in VASP, 2 runs (32 atoms): 2,568 to 3,089 s each on 16 vCPUs (AMD EPYC).", "r²SCAN levels of a strained layer, without and with spin–orbit coupling, in VASP, 2 runs (32 atoms): 1,067 to 1,127 s each on 16 vCPUs (AMD EPYC, Intel Xeon).", "r²SCAN relaxation of the superlattice in VASP, 2 runs (128 atoms): 3,357 to 4,513 s each on 60 vCPUs (AMD EPYC)."]}